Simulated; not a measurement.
{"formula": "Rb3NiO2", "space_group": "P4_2/mnm", "property": "Bader charges", "method": {"name": "r²SCAN+rVV10, with Bader's analysis of the density", "program": "our DFT code", "known_error": "In our tests on over 100 crystals, our DFT code's and VASP's mean charges of an element differed by 0.01 e in the median, and by about 0.3 e at most, in perchlorates, where our DFT code's match a calculation with all the electrons."}, "notes": ["A Bader charge is not an oxidation state: in a salt it's usually smaller, and in an alloy it also counts how the atoms share the space.", "Our own script averages the atoms' charges, and gives any maximum of the density on a bond between two like atoms of a non-metal or metalloid to those atoms.", "The remaining notes are on the crystal's structure and ground state.", "Without a U, the gap in r²SCAN+rVV10 of a compound with moments on an open d shell can be several times too narrow.", "r²SCAN+rVV10 can choose the wrong magnetic order, or give one to a crystal that really has none."], "caution": "The crystal's structure or ground state is in some doubt; see the notes after the results.", "values": {"mean_charges_e": {"Rb": 0.78, "Ni": 0.29, "O": -1.31}, "mean_basin_volumes_Å3": {"Rb": 26.4, "Ni": 25.7, "O": 17.6}}, "structure": {"cell": {"a": 6.265, "c": 7.146}, "sites": [["Rb", "2a", 0, 0, 0], ["Rb", "4d", 0, 0.5, 0.25], ["Ni", "2b", 0, 0, 0.5], ["O", "4f", 0.3023, 0.3023, 0]], "relaxed_in": "r²SCAN+rVV10", "starting_structure": "a calculated one from the Materials Project"}, "ground_state": {"method": "r²SCAN+rVV10", "program": "our DFT code", "energy_above_hull_meV_per_atom": 0, "magnetic_order": "ferromagnetic", "kind_of_order_is_decided_in_this_method": false}, "notes_on_the_results": {"notes": ["The remaining notes are on the crystal's structure and ground state.", "The magnetic order is undecided, since the lowest states are too close to rank with confidence.", "The gap depends on the order: in r²SCAN+rVV10 and on the same k-points, another state, with opposed spins and no net moment, has a gap that is 0.15 eV wider."]}, "run_times": {"this_property": ["Our DFT code, r²SCAN+rVV10 single point with Bader charges (12 atoms, 150 k-points, spin-polarised): 17 s on 16 vCPUs (AMD EPYC)."]}}